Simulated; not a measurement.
{"formula": "CaWO4", "space_group": "I4_1/a", "property": "the elastic constants, and the bulk, shear and Young's moduli", "method": {"name": "small strains, starting from the crystal as relaxed in LAK", "program": "VASP 6.6.1", "run_in": "LAK", "as_run": ["VASP strained the relaxed crystal, in LAK."], "in_general": "The cell is strained slightly along each independent direction, its atoms are relaxed, and the elastic constants are read from the stresses, in the ground state's own method and magnetic order. The moduli are Hill's means for a dense polycrystal at 0 K. They say how a perfect crystal gives at first, and nothing of when it yields or breaks. Our DFT code, VASP or ABINIT gives the forces and stresses, and our own scripts fit the constants to them. Outside our DFT code they also relax the atoms, and they correct VASP's stress for its cutoff."}, "notes": ["VASP strained the relaxed crystal, in LAK."], "structure": {"origin_choice": 2, "cell": {"a": 5.264, "c": 11.429}, "sites": [["Ca", "4a", 0, 0.25, 0.125], ["W", "4b", 0, 0.25, 0.625], ["O", "16f", 0.1515, 0.0077, 0.7105]], "relaxed_in": "LAK", "starting_structure": "a measured one from the Crystallography Open Database"}, "values": {"bulk_modulus_in_GPa": 89, "shear_modulus_in_GPa": 42, "Young's_modulus_in_GPa": 109}, "notes_on_the_results": {"notes": ["Elastic constants in GPa (atoms relaxed under strains of about 1%, x along a and y in the plane of a and b): C₁₁ = 159, C₁₂ = 67.1, C₁₃ = 54.1, C₃₃ = 140, C₄₄ = 37.4, C₆₆ = 47.3, C₁₆ = −14.4.", "A polycrystal, by Hill's mean: bulk modulus 89.4 GPa, shear modulus 42.2 GPa, Young's modulus 109 GPa, Poisson's ratio 0.30."]}, "run_times": {"this_calculation": ["The learned potential PET-OMat, finite-difference Hessian to precondition DFT's relaxation, 5 runs (12 atoms): 13 to 16 s each on 4 vCPUs (AMD EPYC), summing to 71 s.", "VASP, LAK relaxation in a fixed cell for the elastic constants, 5 runs (12 atoms, 128 k-points): from 93 s (3 steps) to 8.6 min (5 steps) on 16 vCPUs, summing to 32 min.", "Together these used 8.5 vCPU-hours."]}}